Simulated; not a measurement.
{"formula": "CsRbPdF6", "space_group": "P3m1", "property": "band gap", "method": {"name": "HSE06, without phonons or spin–orbit coupling, but for the values that name the coupling", "program": "dft", "known_error": "We have no test on such crystals, and in our tests on nine compounds of Pd, Pt or Ir without moments, none an oxide, fluoride or chloride, HSE06 missed the measured gap by 0.3 eV on average, either way."}, "notes": ["If this gap lies between the filled and the empty d levels of Pd, excitations within that shell can absorb light far below it."], "structure": {"cell": {"a": 6.061, "c": 4.941}, "sites": [["Cs", "1a", 0, 0, 0], ["Rb", "1b", "1/3", "2/3", 0.4221], ["Pd", "1c", "2/3", "1/3", 0.6981], ["F", "3d", 0.5132, 0.4868, 0.9112], ["F", "3d", 0.8185, 0.1815, 0.4817]], "relaxed_in": "r²SCAN", "starting_structure": "a calculated one from the Alexandria database"}, "values": {"band_gap_eV": 4.54, "gap_type": "indirect, but nearly direct", "valence_top_at": "H", "conduction_bottom_at": "M", "least_direct_gap_eV": 4.56, "least_direct_gap_at": "M", "band_gap_with_spin_orbit_eV": 4.49}, "ground_state": {"method": "r²SCAN", "program": "dft", "energy_above_hull_meV_per_atom": 8, "band_gap_eV": 2.75, "magnetic_order": "none"}, "notes_on_the_results": {"notes": ["The gap with spin–orbit coupling is HSE06's, less the 0.05 eV that the coupling takes from the gap in r²SCAN on this structure."]}, "run_times": {"this_property": ["HSE06 single point with band energies (9 atoms, 80 k-points, bands at 4 k-points): 23 s on 16 vCPUs (Intel Xeon).", "r²SCAN+SOC single point with band energies (9 atoms, 80 k-points, with a search for the band edges over many further k-points): 17 s on 16 vCPUs (Intel Xeon).", "Together these used 11 vCPU-minutes.", "Of these, the runs added for a study of the band edges with spin–orbit coupling (methods run: r²SCAN+SOC) used 4.5 vCPU-minutes.", "A calculation may also rest on runs that weren't added for it."]}}